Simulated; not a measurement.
{"formula": "LuNi2B2C", "space_group": "I4/mmm", "property": "sound speeds, the Debye temperature, and rough estimates of the thermal conductivity", "method": {"name": "Christoffel's equation for sound, starting from the crystal as relaxed in vdW-DF3-opt2", "program": "VASP 6.6.1", "run_in": "vdW-DF3-opt2", "by_quantity": ["Debye temperature, longitudinal speed of sound, transverse speed of sound: vdW-DF3-opt2, from the elastic constants"], "in_general": "The elastic constants, from strained cells in the ground state's own method, give the speeds and the Debye temperature. Cahill's model gives the conductivity of a glass, and Slack's formula a rough one for the crystal, with no scattering calculated and the anharmonicity guessed from Poisson's ratio. In our test on 51 measured crystals, with r²SCAN's elastic constants, Slack's was typically off by a factor of 2.6, either way. The ground state's own program gives the stresses. Our own scripts fit the elastic constants to them, and apply the published formulas."}, "values": {"longitudinal_sound_speed_of_a_polycrystal_in_km/s": 5.88, "shear_sound_speed_of_a_polycrystal_in_km/s": 2.97, "Debye_mean_of_the_sound_speeds_in_km/s": 3.28, "highest_sound_speed_in_any_direction_in_km/s": 6.57, "lowest_sound_speed_in_any_direction_in_km/s": 2.57, "acoustic_impedance_of_a_polycrystal_in_MRayl": 50.9, "Debye_temperature_from_the_elastic_constants_in_K": 447, "least_lattice_thermal_conductivity_at_300_K_by_Cahill's_model_in_W/(m_K)": 1.16, "lattice_thermal_conductivity_at_300_K_by_Slack's_formula_in_W/(m_K)": null}, "structure": {"cell": {"a": 3.451, "c": 10.507}, "sites": [["Lu", "2a", 0, 0, 0], ["Ni", "4d", 0, 0.5, 0.25], ["B", "4e", 0, 0, 0.3585], ["C", "2b", 0, 0, 0.5]], "relaxed_in": "vdW-DF3-opt2", "starting_structure": "a calculated one from the Materials Project"}, "notes_on_the_results": {"notes": ["Sound, from the elastic constants by VASP's vdW-DF3-opt2: in a polycrystal 5.88 km/s lengthwise and 2.97 in shear, from a bulk modulus of 198 GPa, a shear modulus of 76.2 GPa and a density of 8.65 g/cm³. Its acoustic impedance is 50.9 MRayl.", "The three waves' speeds in km/s are 5.74, 4.12 and 2.57 along a; 6.03, 2.57 and 2.57 along c. Over all directions they range from 2.57 to 6.57.", "Debye temperature: 447 K, from a mean speed of 3.28 km/s, which is over the single crystal's directions and weights the slowest waves most.", "Cahill's model gives 1.16 W/(m K) at 300 K for the conductivity that its lattice would have as a glass, which is roughly the least that it could have.", "In vdW-DF3-opt2 it is a metal, whose electrons carry and scatter heat, so Slack's estimate is left out."]}, "run_times": {"this_calculation": ["The learned potential PET-OMat, finite-difference Hessian to precondition DFT's relaxation, 4 runs (6 atoms): 7 to 8 s each on 4 vCPUs (Intel Xeon), summing to 31 s.", "VASP, vdW-DF3-opt2 relaxation in a fixed cell for the elastic constants, 4 runs (6 atoms, 20×20×20 k-mesh, 3 steps): 29 to 87 min each on 16 vCPUs, summing to 3.8 h.", "Together these used 60 vCPU-hours."]}}